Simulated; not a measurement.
{"formula": "TmLuCu2O2Se2", "space_group": "P4mm", "property": "effective masses", "method": {"name": "r²SCAN without spin–orbit coupling or phonons, as the bare bands' conductivity masses, averaged over each edge's carriers at 300 K", "program": "Our DFT code and BoltzTraP2 26.3.1", "known_error": "We have no test with 4f electrons in the core, and in our tests against HSE06 with spin–orbit coupling, r²SCAN's mean masses were 8% off for the electrons of 12 semiconductors and 13% off for the holes of nine, which were mostly too light."}, "notes": ["A carrier's mass is the harmonic mean over directions.", "The distance to the next band is the least at one k-point, among the states within 0.1 eV of the edge.", "Real 4f levels, which are left out, can lie within the gap, and then take the place of a band edge.", "r²SCAN puts lutetium's filled 4f level too high, so it may form the valence top here or mix into it, where a real crystal's doesn't.", "The remaining notes are on the crystal's structure and ground state.", "Tm is calculated as trivalent, with its 4f electrons held in the core, so their moment and levels are left out. Its PAW file is pslibrary's, regenerated with an added f projector that was set by agreement with VASP.", "Tm's empty 4f level may really lie below the conduction band, and narrow the gap.", "r²SCAN puts Cu's and Ag's filled d levels too high, so such a compound's gap is typically 0.6 to 1.1 eV too narrow, and can close."], "values": {"electron_mass_mₑ": 0.25, "electron_masses_by_direction_mₑ": {"in the ab plane": 0.21, "along c": 0.37}, "electron_density_of_states_mass_mₑ": 0.24, "effective_density_of_conduction_states_at_300_K_per_cm3": 3e+18, "conduction_bottom_at": "Γ", "distance_to_the_next_conduction_band_eV": 0.67, "hole_mass_mₑ": 0.8, "hole_masses_by_direction_mₑ": {"in the ab plane": 0.59, "along c": 3.1}, "hole_density_of_states_mass_mₑ": 2.9, "effective_density_of_valence_states_at_300_K_per_cm3": 1.2e+20, "valence_top_at": "Γ", "distance_to_the_next_valence_band_eV": 0.0}, "structure": {"cell": {"a": 3.804, "c": 8.73}, "sites": [["Tm", "1a", 0, 0, 0], ["Lu", "1b", 0.5, 0.5, 0.2494], ["Cu", "2c", 0.5, 0, 0.6247], ["O", "2c", 0.5, 0, 0.1247], ["Se", "1a", 0, 0, 0.4382], ["Se", "1b", 0.5, 0.5, 0.8107]], "relaxed_in": "r²SCAN", "starting_structure": "a calculated one from the Open Quantum Materials Database"}, "ground_state": {"method": "r²SCAN", "program": "our DFT code", "energy_above_hull_meV_per_atom": 31, "magnetic_order_without_4f_moments": "none"}, "notes_on_the_results": {"notes": ["Two bands meet at the valence top, to within 5 meV."]}, "run_times": {"this_property": ["Our DFT code, r²SCAN single point with band energies, 3 runs (8 atoms, 72 k-points): from 9 s (bands at 1 k-point) to 25 s (bands at 142 k-points) on 4 vCPUs (Intel Xeon), summing to 51 s.", "Our DFT code, r²SCAN single point with band energies, 4 runs (8 atoms, 72 k-points): from 13 s (bands at 247 k-points) to 63 s (bands at 320 k-points) on 16 vCPUs (Intel Xeon), summing to 2.0 min.", "BoltzTraP2, band interpolation and Boltzmann transport (8 atoms, 3 bands, 659 irreducible k-points): 29 s on 4 vCPUs (AMD EPYC).", "Together these used 37 vCPU-minutes."]}}